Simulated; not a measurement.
{"formula": "Li3NbO4", "space_group": "I-43m", "property": "large polarons", "method": {"name": "r²SCAN, by Fröhlich's model and Feynman's solution of it, from the band masses, the Born charges and the vibrations at Γ", "program": "dft", "known_error": "In our tests on six simple semiconductors and halides, the electrons' coupling lay within 20% of the value that follows from measurements in five (listed by Devreese, arXiv:cond-mat/0004497) and was half of it in CuCl (whose measured phonon we took from memory), and holes, edges of d or f bands and compounds of Pb, Bi or Po weren't tested."}, "notes": ["Masses are in electron masses, at the polar phonons' energy from each band edge, and α is the Fröhlich coupling. The model leaves out short-range forces, which can trap a carrier whatever its α.", "The remaining notes are on the crystal's structure and ground state.", "In a wide-gap oxide of Ti, V, Nb, Ta, Mo or W, the gap in r²SCAN is typically 0 to 15% below the measured edge of absorption, by our tests."], "caution": "Some of these results are doubtful; see the notes after them.", "values": {"electron_frohlich_coupling": 3.75, "electron_polaron_binding_meV": 323, "electron_polaron_mass_m_e": 4.3, "hole_frohlich_coupling": 6.99, "hole_polaron_binding_meV": null, "hole_polaron_mass_m_e": null, "mean_longitudinal_polar_phonon_meV": 82}, "structure": {"cell": {"a": 8.397}, "sites": [["Li", "24g", 0.121, 0.121, 0.3938], ["Nb", "8c", 0.3594, 0.3594, 0.3594], ["O", "8c", 0.1134, 0.1134, 0.1134], ["O", "24g", 0.1229, 0.1229, 0.6373]], "relaxed_in": "r²SCAN", "starting_structure": "a measured one from the Crystallography Open Database"}, "ground_state": {"method": "r²SCAN", "program": "dft", "energy_above_hull_meV_per_atom": 0, "magnetic_order": "none"}, "notes_on_the_results": {"notes": ["ε∞ is 3.70 and ε₀ is 17.3, and 1/ε∞ − 1/ε₀, as a mean over directions, is 0.213. The longitudinal polar modes that screen most lie between 64 and 103 meV.", "Electrons, at Γ: the conductivity mass is 1.8, and α uses ⟨√m⟩² = 1.8, over 2 bands. Summed over the polar modes, α is 3.75, and with a mean phonon of 82 meV the length √(ħ/2mω) is 5.1 Å. The polaron is bound by 323 meV, and its mass is 4.3. The bands' mixing, which is left out, would make the polaron heavier. So heavy a carrier, with so short a length, may really be a small polaron, which this model doesn't describe.", "Holes, at Γ: the conductivity mass is 6.7, and α uses ⟨√m⟩² = 6.3, over 3 bands. Summed over the polar modes, α is 6.99, and with a mean phonon of 82 meV the length √(ħ/2mω) is 2.7 Å. The polaron is bound by 661 meV, and its mass is 110. The bands' mixing, which is left out, would make the polaron heavier. By direction and band, the masses run from about 2.9 to 18 or more, so one mass stands for them only roughly. The polaron's binding and mass count as no value, since so strongly coupled a carrier may well trap itself and hop, which a large polaron's model doesn't describe."]}, "run_times": {"this_property": ["r²SCAN DFPT Γ-point phonons, permittivity and Born charges with their ground state (32 atoms, 32 k-points): 5.3 min on 16 vCPUs (Intel Xeon).", "r²SCAN single point with band energies (32 atoms, 32 k-points, bands at 49 k-points): 11 s on 16 vCPUs (AMD EPYC).", "Together these used 89 vCPU-minutes."]}}